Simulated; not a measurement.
{"formula": "Co4B3", "space_group": "Pnma", "property": "relaxed structure and formation energy", "method": {"name": "r²SCAN", "program": "dft", "known_error": "On magnetic metals in our tests, it missed measured formation enthalpies by 0.08 eV per atom and volumes by 2% on average. Its competing phases and elements may have used any of our builds. Put on one zero, their energies agreed within 0.13 meV per atom in nine of ten, but about one magnetic run in fifty ended in another state."}, "notes": ["A learned potential took the relaxation's first steps, and DFT finished it. No distortion of lower symmetry was looked for, except any that an order of spins or orbitals brings, so the crystal may be unstable against one.", "The hull is built from a list of measured and predicted phases of these elements, in the same method. Most of those were relaxed by a learned potential and then loosely by DFT, which in a few left the potential's cell as it was.", "In our tests the cohesive energies of 22 transition metals missed by 0.4 eV per atom on average, and a compound carries its elements' errors in proportion.", "The states at the Fermi level are averaged over about 0.1 eV.", "A label such as Co1 counts that element's sites, in the structure's order.", "r²SCAN puts the magnetic metals Cr, Fe and Co too low in energy beside many of their compounds, so one that has been made can seem unstable, most of all where that element is among its competing phases. In our tests, the formation energies of CoSb, Co₂P, Zr₂Co, HfCo₂, FeGe, FeSi and Cr₃Si lay about 0.1 to 0.2 eV per atom above measured ones, but those of Pt's alloys with Cr or Fe (CrPt₃, FePt, FePt₃ and Fe₃Pt) lay about as far below.", "r²SCAN can give a metal moments that are too large, or that the real one lacks, and can choose the wrong order."], "caution": "Some of these results are doubtful; see the notes after them.", "structure": {"cell": {"a": 11.658, "b": 3.108, "c": 6.268}, "sites": [["Co", "4c", 0.05, 0.25, 0.2504], ["Co", "4c", 0.1256, 0.25, 0.6515], ["Co", "4c", 0.2988, 0.25, 0.8722], ["Co", "4c", 0.3516, 0.25, 0.4827], ["B", "4c", 0.0244, 0.25, 0.9306], ["B", "4c", 0.2379, 0.25, 0.1827], ["B", "4c", 0.4598, 0.25, 0.9732]], "relaxed_in": "r²SCAN", "before_relaxation": {"source": "a guess, made by putting other elements into another crystal's structure, and relaxing or resizing it with learned potentials", "space_group": "Pnma", "cell": {"a": 11.623, "b": 3.085, "c": 6.341}, "sites": [["Co", "4c", 0.0487, 0.25, 0.2493], ["Co", "4c", 0.1255, 0.25, 0.6551], ["Co", "4c", 0.2986, 0.25, 0.8751], ["Co", "4c", 0.348, 0.25, 0.4914], ["B", "4c", 0.0249, 0.25, 0.9318], ["B", "4c", 0.2381, 0.25, 0.1844], ["B", "4c", 0.4592, 0.25, 0.9751]]}}, "values": {"formation_energy_eV_per_atom": -0.173, "energy_above_hull_meV_per_atom": 72, "cohesive_energy_eV_per_atom": 5.53, "band_gap_eV": 0.0, "states_at_fermi_level_per_eV_per_atom": 0.48, "unenhanced_sommerfeld_coefficient_mJ_per_K2_per_mol_of_atoms": 1.12, "density_g_per_cm3": 7.84, "volume_Å3_per_atom": 8.11, "magnetic_order": "ferromagnetic", "kind_of_order_is_decided_in_this_method": true, "net_moment_μB_per_formula_unit": 3.19, "dimensions_of_bonding": 3, "is_polar": false, "nearest_neighbours_Å": {"B–B": 1.85, "Co–B": 1.98}, "neighbours": {"Co1": "7 B at 2.03 to 2.23 Å and 8 Co at 2.47 to 2.74 Å", "Co2": "6 B at 2.08 to 2.23 Å and 8 Co at 2.45 to 2.66 Å", "Co3": "4 B (1 at 1.98, 2 at 2.00 and 1 at 2.07 Å) and 8 Co at 2.44 to 2.52 Å", "Co4": "6 B at 2.09 to 2.30 Å and 8 Co at 2.44 to 2.74 Å", "B1 and B3": "2 B at 1.85 to 1.87 Å and 7 Co at 1.98 to 2.16 Å", "B2": "9 Co at 2.00 to 2.30 Å"}, "lowest_mixture_of_other_formulas": [{"formula": "CoB", "space_group": "Pnma", "share_of_atoms": 0.857, "formation_energy_eV_per_atom": -0.287, "structure_is_from": "the Materials Project"}, {"formula": "Co", "share_of_atoms": 0.143}], "energy_above_that_mixture_meV_per_atom": 72}, "notes_on_the_results": {"notes": ["The formation energy is relative to ferromagnetic fcc Co (lower in r²SCAN than its usual form) and α-rhombohedral B.", "Another structure of this formula, one built by analogy with a form of Ni₄B₃, in space group C2/c, lies 3 meV per atom above the crystal, which counts as a tie, and its volume is about 2% larger.", "The relaxed crystal is itself among the listed phases, one built by analogy with a form of Ni₄B₃."]}, "run_times": {"relaxation_and_ground_state": ["The learned potential PET-OMat, first guess at the structure, which DFT may not use (28 atoms): 9 s on 4 vCPUs (AMD EPYC).", "r²SCAN single point (28 atoms, 42 k-points, spin-polarised): 35 s on 4 vCPUs (Intel Xeon).", "r²SCAN single point, 39 runs: from 13 s (28 atoms, 200 k-points, spin-polarised, light settings) to 4.5 min (56 atoms, 192 k-points, spin-polarised) on 16 vCPUs, summing to 43 min.", "r²SCAN relaxation, 4 runs (spin-polarised): from 87 s (56 atoms, 90 k-points, 6 steps) to 3.0 min (56 atoms, 90 k-points, 7 steps) on 16 vCPUs (Intel Xeon), summing to 8.7 min.", "r²SCAN single point with band energies (28 atoms, 384 k-points, bands at 187 k-points, spin-polarised): 90 s on 16 vCPUs (Intel Xeon).", "Together these used 14 vCPU-hours."]}}